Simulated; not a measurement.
{"formula": "NaNi2AtO6", "space_group": "R3", "property": "relaxed structure and formation energy", "method": {"name": "r²SCAN+U (U = 2.4 eV on Ni)", "program": "our DFT code", "known_error": "On oxides and halides with a U in our tests, it missed measured formation enthalpies by 0.03 eV per atom and volumes by 1% on average."}, "notes": ["DFT took every step of the relaxation. No distortion of lower symmetry was looked for, except any that an order of spins or orbitals brings, so the crystal may be unstable against one.", "The values with spin–orbit coupling rest on a further run, with no atom moved and the spins started along c. All the others leave it out. In our tests on six compounds, our DFT code and VASP differed by 0.01 eV per atom on average in the coupling's effect on the formation energy.", "The hull is built from a list of measured and predicted phases of these elements, in the same method. Most of those were relaxed by a learned potential and then loosely by DFT, which in a few left the potential's cell as it was.", "The energies of the metals with a U, and of O₂, F₂ and Cl₂, each have a shift that is fitted to measured formation enthalpies.", "A label such as Ni1 counts that element's sites, in the structure's order.", "Our list of phases has no other structure of this formula, so none was compared.", "Nearly all the compounds of At from which the hull is built are copies of like elements' compounds, so a missing competing phase is likelier than usual.", "Spin–orbit coupling, left out unless a result names it, is strong in At. In our r²SCAN tests it raised four astatides' formation energies by 0.2 eV per At atom, lowered KAtF₄'s by as much, and narrowed the astatides' gaps by up to 0.9 eV.", "Astatine has no stable isotope, so this crystal is radioactive.", "In our tests on oxides of divalent Mn or Ni, the gap in r²SCAN with a U was mostly too narrow, by up to 1.8 eV.", "r²SCAN+U can choose the wrong magnetic order, or give one to a crystal that really has none."], "values": {"formation_energy_eV_per_atom": -0.929, "energy_above_hull_meV_per_atom": 77, "band_gap_eV": 0.66, "gap_is_direct": false, "least_direct_gap_eV": 0.78, "density_g_per_cm3": 6.36, "volume_Å3_per_atom": 11.65, "magnetic_order": "ferrimagnetic", "kind_of_order_is_decided_in_this_method": true, "net_moment_μB_per_formula_unit": 0.0, "formation_energy_with_spin_orbit_eV_per_atom": -0.857, "band_gap_with_spin_orbit_eV": 0.68, "dimensions_of_bonding": 3, "is_polar": true, "nearest_neighbours_Å": {"At–O": 2.01, "Ni–O": 2.01, "Na–O": 2.23}, "neighbours": {"Na": "6 O (3 at 2.23 and 3 at 2.42 Å) [NaO₆ octahedron, angles 76 to 107°]", "Ni1": "6 O (3 at 2.01 and 3 at 2.13 Å) [NiO₆ octahedron, angles 81 to 97°]", "Ni2": "6 O (3 at 2.05 and 3 at 2.16 Å) [NiO₆ octahedron, angles 75 to 98°]", "At": "6 O (3 at 2.01 and 3 at 2.03 Å)", "O1": "1 At at 2.03 Å, 2 Ni at 2.05 and 2.13 Å and 1 Na at 2.42 Å", "O2": "2 Ni at 2.01 and 2.16 Å, 1 At at 2.01 Å and 1 Na at 2.23 Å"}, "shortest_distances_of_other_pairs_Å": {"Na–Ni": 2.97, "Ni–Ni": 3.81}, "lowest_mixture_of_other_formulas": [{"formula": "NaAtO3", "space_group": "Pnma", "share_of_atoms": 0.5, "formation_energy_eV_per_atom": -1.013, "structure_is_by_analogy": true}, {"formula": "Ni7O8", "space_group": "Fm-3m", "share_of_atoms": 0.429, "formation_energy_eV_per_atom": -1.166, "structure_is_from": "our own calculations"}, {"formula": "O2", "share_of_atoms": 0.071}], "energy_above_that_mixture_meV_per_atom": 77}, "structure": {"cell": {"a": 5.289, "c": 14.428}, "sites": [["Na", "3a", 0, 0, 0], ["Ni", "3a", 0, 0, 0.2061], ["Ni", "3a", 0, 0, 0.7151], ["At", "3a", 0, 0, 0.518], ["O", "9b", -0.0001, 0.3235, 0.1185], ["O", "9b", 0.0704, 0.7116, 0.2759]], "relaxed_in": "r²SCAN+U (U = 2.4 eV on Ni)", "before_relaxation": {"source": "a guess, made by putting other elements into another crystal's structure, with its cell estimated from like compounds, by learned potentials and a fit to DFT's volumes", "space_group": "R3", "cell": {"a": 5.254, "c": 13.2}, "sites": [["Na", "3a", 0, 0, 0], ["Ni", "3a", 0, 0, 0.2013], ["Ni", "3a", 0, 0, 0.7124], ["At", "3a", 0, 0, 0.5165], ["O", "9b", 0.0241, 0.3475, 0.1146], ["O", "9b", 0.0673, 0.6977, 0.2673]]}}, "notes_on_the_results": {"notes": ["Through its 6 O, Na shares a face with 1 Ni, edges with 3 Ni, and corners with 3 Ni and 6 At. Through its 6 O, Ni1 shares a face with 1 Na, edges with 3 At, and corners with 3 Na and 6 Ni (Ni–O–Ni 131 to 144°). Through its 6 O, Ni2 shares a face with 1 At, edges with 3 Na, and corners with 6 Ni (Ni–O–Ni 131 to 144°) and 3 At. Through its 6 O, At shares a face with 1 Ni, edges with 3 Ni, and corners with 6 Na and 3 Ni.", "The formation energy is relative to bcc Na, Ni's fitted energy, solid At₂ (a calculated form, as the solid has never been made) and O₂'s fitted energy.", "The relaxed crystal is itself among the listed phases, one built by analogy with a form of NaNi₂IO₆.", "Its opposed Ni moments are equal, as in an antiferromagnet, and it counts as ferrimagnetic only because no symmetry relates their sites.", "Occupations of the d shells' natural orbitals, out of 1 for each spin, with U = 2.4 eV on Ni: Ni1, majority 1.00 × 2, 0.99 × 3 and minority 0.99 × 2, 0.98, 0.16 × 2; Ni2, majority 1.00 × 2, 0.99 × 3 and minority 0.99 × 3, 0.15 × 2.", "The band gap is indirect, from a point near k = (0, 0, 1.29) to Γ. Both edges of the gap belong to the spin of the positive moments. The least direct gap within one spin lies at Γ. Here k is in the reciprocal axes of the conventional cell.", "Spin–orbit coupling changes the gap by at most a third, and on average narrows the direct gaps by under a third of the least one, so the bands are taken not to be inverted by it."]}, "run_times": {"relaxation_and_ground_state": ["Our DFT code, r²SCAN+U single point, 11 runs (10 atoms): from 20 s (196 k-points, light settings) to 1.9 min (7×7×7 k-mesh, spin-polarised) on 4 vCPUs, summing to 8.4 min.", "Our DFT code, r²SCAN+U single point, 10 runs (spin-polarised): from 8 s (20 atoms, 98 k-points, light settings) to 57 s (20 atoms, 200 k-points, light settings) on 16 vCPUs, summing to 5.1 min.", "Our DFT code, r²SCAN+U relaxation, 7 runs (10 atoms): from 29 s (196 k-points, spin-polarised, 2 steps) to 2.0 min (98 k-points, spin-polarised, 18 steps) on 16 vCPUs, summing to 8.1 min.", "Our DFT code, r²SCAN+U single point with band energies, 2 runs (10 atoms, 7×7×7 k-mesh, spin-polarised): 25 s (bands at 10 k-points) and 47 s (bands at 174 k-points) on 16 vCPUs (Intel Xeon).", "Our DFT code, r²SCAN+U single point with band energies (10 atoms, 100 k-points, bands at 13 k-points, spin-polarised): 45 s on 4 vCPUs (Intel Xeon).", "Our DFT code, r²SCAN+U+SOC single point with band energies, 2 runs (10 atoms, 100 k-points): 58 s (bands at 13 k-points) and 2.9 min (with a search for the band edges over many further k-points) on 16 vCPUs (Intel Xeon).", "Together these used 5.5 vCPU-hours."]}}